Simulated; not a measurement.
{"formula": "LiTaO3", "space_group": "R-3c", "property": "refractive index and optical absorption", "method": {"name": "r²SCAN by independent particles, moved to HSE06's gap, without excitons, local fields, phonons or spin–orbit coupling", "program": "dft", "known_error": "In our tests on 54 crystals with direct gaps over 1.2 eV, it missed the refractive index measured below the gap by 3% on average, while Abbe numbers were about a quarter too high, and absorption near the edge was often only half the measured."}, "notes": ["The onsets share the error of HSE06's gap. In our tests on 35 oxides of early transition metals to which it gave over 4 eV, HSE06's gap was always wider than the measured one, mostly an edge of absorption, by 1.0 eV on average.", "The remaining notes are on the crystal's structure and ground state.", "In a wide-gap oxide of Ti, V, Nb, Ta, Mo or W, the gap in r²SCAN is typically 0 to 15% below the measured edge of absorption, by our tests."], "caution": "Some of these results are doubtful; see the notes after them.", "values": {"refractive_index_at_long_wavelengths": 2.11, "electronic_permittivity": 4.47, "refractive_index_at_589_nm": 2.17, "refractive_index_at_589_nm_by_polarisation": {"across c": 2.16, "along c": 2.21}, "birefringence_at_long_wavelengths": 0.045, "birefringence_at_589_nm": 0.053, "abbe_number": 27, "onset_of_direct_absorption_at_1_per_μm_eV": 4.94, "onset_above_band_gap_eV": 0.12, "onset_of_direct_absorption_at_10_per_μm_eV": 5.08, "direct_absorption_at_589_nm_per_μm": 0, "efficiency_of_an_ideal_solar_cell_0.5_μm_thick_by_direct_absorption_percent": 0.0}, "measured": ["Measured on LiTaO3 (R3c): electronic permittivity 4.53 (single crystal, along c, 300 K, infrared reflectivity fit).", "Measured on LiTaO3 (R3c): electronic permittivity 4.75 (single crystal, at 500 nm, along c, square of index near 500 nm, not long-wavelength limit).", "Measured on LiTaO3 (R3c): electronic permittivity 4.527 (single crystal, along c, 300 K, polarized infrared reflectivity).", "Measured on LiTaO3 (R3c): refractive index 2.18.", "Measured on LiTaO3 (trigonal, R3c): refractive index 2.175 (at 589 nm, in the basal plane).", "Measured on LiTaO3 (R3c): refractive index 2.1878 (at 600 nm, along c, minimum deviation in a prism).", "Measured on LiTaO3 (R3c): refractive index 2.176 (single crystal, n0).", "Measured on LiTaO3 (R3c): refractive index 2.242 (at 450 nm, in the basal plane).", "Measured on LiTaO3 (point group 3m, R3c): refractive index 2.18 (along c, 303 K).", "Measured on LiTaO3 (R3c): refractive index 2.176 (at 630 nm, in the basal plane, 298 K).", "Measured on LiTaO3 (rhombohedral, R3c): refractive index 2.188 (at 600 nm, along c, 298 K).", "Measured on LiTaO3 (R3c): size of the birefringence 0.002 (stoichiometric composition).", "Measured on LiTaO3 (R3c): size of the birefringence 0.002 (at 632.8 nm).", "Measured on LiTaO3 (R3c): size of the birefringence 0.006 (single crystal, at 589 nm)."], "structure": {"cell": {"a": 5.181, "c": 13.685}, "sites": [["Li", "6a", 0, 0, 0.25], ["Ta", "6b", 0, 0, 0], ["O", "18e", 0.379, 0, 0.25]], "relaxed_in": "r²SCAN", "starting_structure": "a calculated one from the Open Quantum Materials Database"}, "ground_state": {"method": "r²SCAN", "program": "dft", "energy_above_hull_meV_per_atom": 17, "magnetic_order": "none"}, "notes_on_the_results": {"notes": ["Every transition is moved up by 1.03 eV, which makes the least direct gap 4.87 eV, as in HSE06. The band gap in HSE06 is 4.82 eV, and without phonons nothing is absorbed between the two.", "The transition across r²SCAN's least direct gap, at Γ, is weak: its Kane energy 2|p|²/m is 0.63 eV, as a mean over polarisations (0.94 across c and 0.00 along c). That is summed over the 2 transitions within about 0.03 eV of the lowest. The first transition at that point whose mean Kane energy is 1 eV or more lies 0.15 eV higher.", "The polarisations' onsets lie close together: their spread, from where one reaches 1 per μm to where all do, is 0.05 eV.", "Up to 12 eV, the mean ε₂, smoothed, has peaks of 8.9 at 7.0 eV and 4.2 at 10.7 eV.", "Spin–orbit coupling, which is left out, narrows the least direct gap by 0.14 eV, and may move the onsets by as much.", "The remaining notes are on the crystal's structure and ground state.", "The crystal lies 17 meV per atom above another structure of this formula, a measured one (COD 2101846) in space group R3c."]}, "run_times": {"this_property": ["HSE06 single point with band energies (10 atoms, 4×4×4 k-mesh, bands at 2 k-points): 9 s on 16 vCPUs (AMD EPYC).", "r²SCAN single point with independent-particle optics, 2 runs (10 atoms, 196 k-points): 7 s (1 k-point for the optics, 27 empty bands) and 98 s (36 empty bands) on 4 vCPUs (AMD EPYC).", "Together these used 9.4 vCPU-minutes."]}}